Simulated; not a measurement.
{"formula": "C13H13ClN2O2", "space_group": "P2_1", "property": "effective masses", "method": {"name": "r²SCAN+rVV10 without spin–orbit coupling or phonons, as the bare bands' conductivity masses, averaged over each edge's carriers at 300 K", "program": "The DFT code and BoltzTraP2 26.3.1"}, "notes": ["A carrier's mass is the harmonic mean over directions.", "The distance to the next band is the least at one k-point, among the states within 0.1 eV of the edge.", "A density-of-states mass gives the effective density of states at 300 K, and can lie under the conductivity mass where a band isn't parabolic.", "Values are capped at 50 mₑ. A heavier mass is only rough, and the interpolation's noise can make it far too light.", "Coordinates of k are in the reciprocal axes of the conventional cell.", "The remaining notes are on the crystal's structure and ground state.", "In a crystal of molecules, the gap in r²SCAN+rVV10 was typically 35 to 45% narrower than by G₀W₀ in our tests."], "values": {"electron_mass_mₑ": 4.8, "electron_masses_by_direction_mₑ": {"along b": 2.3, "at 3° from a": 6.2, "at 3° from the normal to the ab plane": 31}, "electron_density_of_states_mass_mₑ": 6.0, "effective_density_of_conduction_states_at_300_K_per_cm3": 3.7e+20, "conduction_bottom_at": "zone-boundary point k = (0.5, 0, 0)", "distance_to_the_next_conduction_band_eV": 0.01, "hole_mass_mₑ": 14, "hole_masses_by_direction_mₑ": {"along b": 9.3, "at 2° from a": 12, "at 2° from the normal to the ab plane": "over 50"}, "hole_density_of_states_mass_mₑ": 7.9, "effective_density_of_valence_states_at_300_K_per_cm3": 5.5e+20, "valence_top_at": "zone-boundary point k = (0, 0, 0.5)", "distance_to_the_next_valence_band_eV": 0.0}, "structure": {"cell": {"a": 7.743, "b": 6.848, "c": 11.066, "beta": 93.58}, "sites": [["C", "2a", 0.0505, 0, 0.1796], ["C", "2a", 0.0946, 0.8812, 0.0845], ["C", "2a", 0.0944, 0.9401, 0.2975], ["C", "2a", 0.1831, 0.7073, 0.1071], ["C", "2a", 0.1835, 0.7675, 0.3218], ["C", "2a", 0.2161, 0.9728, 0.7479], ["C", "2a", 0.2291, 0.6502, 0.2259], ["C", "2a", 0.2995, 0.1686, 0.7632], ["C", "2a", 0.3254, 0.4615, 0.2513], ["C", "2a", 0.3384, 0.2783, 0.6644], ["C", "2a", 0.3407, 0.2438, 0.8804], ["C", "2a", 0.4223, 0.4603, 0.6795], ["C", "2a", 0.4254, 0.4178, 0.8922], ["H", "2a", 0.0181, 0.6361, 0.8368], ["H", "2a", 0.0577, 0.9255, -0.0077], ["H", "2a", 0.0779, -0.0171, 0.7621], ["H", "2a", 0.2294, 0.9141, 0.6575], ["H", "2a", 0.2171, 0.613, 0.0338], ["H", "2a", 0.2172, 0.7229, 0.4141], ["H", "2a", 0.274, 0.8705, 0.8146], ["H", "2a", 0.3064, 0.2275, 0.5731], ["H", "2a", 0.3062, 0.1672, 0.9609], ["H", "2a", 0.4274, 0.5301, 0.5015], ["H", "2a", 0.4633, 0.4802, 0.9797], ["H", "2a", 0.4649, 0.1546, 0.1931], ["H", "2a", 0.4722, 0.2026, 0.3945], ["O", "2a", 0.3599, 0.3583, 0.1617], ["O", "2a", 0.3647, 0.4192, 0.3603], ["N", "2a", 0.4631, 0.573, 0.588], ["N", "2a", 0.4658, 0.522, 0.7941], ["Cl", "2a", 0.033, 0.0828, 0.4175]], "relaxed_in": "r²SCAN+rVV10", "starting_structure": "a measured one from the Crystallography Open Database"}, "ground_state": {"method": "r²SCAN+rVV10", "program": "dft", "energy_above_hull_meV_per_atom": 191, "magnetic_order": "none"}, "notes_on_the_results": {"notes": ["Holes, whose edge lies at the zone-boundary point k = (0, 0, 0.5): 9.28 mₑ along b, 11.8 at 2° from a and 64 at 2° from the normal to the ab plane, with a harmonic mean of 14.4. Their density-of-states mass, with all bands and valleys, is 7.88 mₑ. At the edge's own wavevector, the next band lies 0.11 eV lower. Among the states within 0.1 eV of the edge, that vertical distance falls to zero."], "on_the_method": {"known_error": "We have no test on crystals of molecules or on bands as narrow as its electrons' and holes', whose masses depend strongly on the functional, and whose real carriers often hop as small polarons."}}, "run_times": {"this_property": ["r²SCAN+rVV10 single point with band energies, 4 runs (62 atoms, 18 k-points): from 21 s (bands at 32 k-points) to 1.7 min (bands at 320 k-points) on 16 vCPUs (AMD EPYC), summing to 4.6 min.", "BoltzTraP2, band interpolation and Boltzmann transport (62 atoms, 6 bands, 209 irreducible k-points): 3 s on 4 vCPUs (AMD EPYC).", "Together these used 73 vCPU-minutes."]}}